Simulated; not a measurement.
{"formula": "Ag2SnCl6", "space_group": "R-3", "property": "phonon spectrum", "method": {"name": "harmonic phonons by finite displacements in r²SCAN+rVV10", "program": "The DFT code for the forces and phonopy 4.13 for the interpolation, with our own scripts for the force constants and sums", "known_error": "In our tests of r²SCAN on insulators without moments, the highest optical frequency at Γ, without any longitudinal shift, was typically 1.3% from the measured one (91 crystals) and the entropy at 298 K 1.2% (62), with nine in ten within about 6 and 4%, but one soft polar mode was 30% too low."}, "notes": ["The force constants are from frozen waves at 4 distinct wavevectors, on a superlattice that is at least 13 Å across.", "The LO–TO splitting is from Born charges and ε∞ found by perturbation theory with r²SCAN.", "The optical frequencies at Γ are without the shift of the longitudinal modes.", "The sums over the modes are given whether or not the crystal survives to each temperature, and leave out anharmonicity and thermal expansion.", "An instability between the calculated wavevectors could be missed, as could a weak one to a uniform strain.", "The Debye temperature is that of a Debye spectrum with the same mean frequency, and can lie far from the usual one, which rests on the sound waves.", "The dispersion's lines are in the reciprocal axes of the conventional cell, and run from Γ up to the wave that doubles the primitive cell. A point with * is interpolated, which is least sure for the lowest branches, and can make a real mode imaginary. At ζ = 0 the longitudinal modes have their shift for that direction.", "Wavevectors q are in the reciprocal axes of the conventional cell.", "The values leave out spin–orbit coupling.", "The remaining notes are on the crystal's structure and ground state.", "r²SCAN+rVV10 puts Cu's and Ag's filled d levels too high, so such a compound's gap is typically 1 to 2 eV too narrow, and can close."], "caution": "The crystal's structure or ground state is in some doubt; see the notes after the results.", "values": {"has_imaginary_modes": false, "highest_frequency_cm-1": 319, "optical_frequencies_at_gamma_cm-1": [25, 45, 60, 60, 88, 88, 101, 101, 121, 121, 131, 161, 175, 175, 186, 196, 199, 199, 238, 238, 294, 296, 297, 297], "highest_longitudinal_frequency_at_gamma_cm-1": 319, "frequencies_at_zone_boundary_cm-1": {"q = (0, 0, 3/2)": [23, 28, 28, 33, 57, 57, 64, 91, 91, 92, 92, 123, 129, 129, 173, 175, 175, 186, 193, 196, 196, 243, 243, 294, 295, 295, 314], "q = (0, 1/2, 1)": [25, 27, 39, 53, 54, 58, 62, 83, 92, 97, 99, 111, 130, 147, 154, 178, 184, 186, 190, 195, 201, 241, 254, 293, 294, 299, 308], "q = (1/2, 0, 1/2)": [25, 26, 37, 45, 56, 56, 60, 85, 94, 95, 108, 111, 129, 144, 149, 177, 186, 189, 190, 197, 201, 242, 250, 289, 294, 297, 315]}, "dispersion_cm-1": {"(ζ, 0, 0)": {"ζ = 0": [0, 0, 0, 25, 45, 60, 60, 88, 94, 101, 101, 121, 124, 131, 161, 175, 186, 197, 199, 199, 201, 238, 238, 294, 296, 297, 319], "ζ = 3/4*": [23, 26, 32, 48, 56, 60, 63, 79, 88, 95, 104, 116, 129, 141, 160, 176, 181, 185, 195, 196, 200, 242, 246, 293, 296, 299, 308], "ζ = 3/2": [25, 27, 39, 53, 54, 58, 62, 83, 92, 97, 99, 111, 130, 147, 154, 178, 184, 186, 190, 195, 201, 241, 254, 293, 294, 299, 308]}, "(ζ, ζ, 0)": {"ζ = 0": [0, 0, 0, 25, 45, 60, 60, 88, 94, 101, 101, 121, 124, 131, 161, 175, 186, 197, 199, 199, 201, 238, 238, 294, 296, 297, 319], "ζ = 1/3*": [25, 28, 47, 51, 51, 52, 65, 80, 85, 101, 104, 109, 141, 146, 147, 179, 180, 183, 194, 199, 200, 244, 251, 291, 294, 303, 307], "ζ = 1/2": [25, 27, 39, 53, 54, 58, 62, 83, 92, 97, 99, 111, 130, 147, 154, 178, 184, 186, 190, 195, 201, 241, 254, 293, 294, 299, 308]}, "(0, 0, ζ)": {"ζ = 0": [0, 0, 0, 25, 47, 60, 60, 88, 88, 101, 101, 121, 121, 131, 166, 175, 175, 191, 197, 199, 199, 238, 238, 296, 297, 297, 311], "ζ = 3/4*": [19, 19, 22, 30, 53, 58, 58, 87, 87, 98, 98, 125, 125, 127, 170, 175, 175, 188, 195, 198, 198, 240, 240, 295, 296, 296, 312], "ζ = 3/2": [23, 28, 28, 33, 57, 57, 64, 91, 91, 92, 92, 123, 129, 129, 173, 175, 175, 186, 193, 196, 196, 243, 243, 294, 295, 295, 314]}}, "density_of_states": {"bin_width_cm-1": 20, "percent_of_modes": [1, 10, 11, 5, 9, 8, 5, 6, 5, 15, 3, 1, 7, 0, 10, 5]}, "mean_frequency_cm-1": 150, "mean_frequency_by_element_cm-1": {"Ag": 64, "Sn": 153, "Cl": 178}, "debye_temperature_of_the_mean_frequency_K": 287, "widest_gap_cm-1": 36, "branch_groups": [{"branches": 7, "range_cm-1": [0, 66], "kinetic_energy_percent": {"Ag": 62, "Cl": 25, "Sn": 13}}, {"branches": 14, "range_cm-1": [77, 202], "kinetic_energy_percent": {"Cl": 79, "Ag": 12}}, {"branches": 2, "range_cm-1": [238, 254], "kinetic_energy_percent": {"Cl": 99}}, {"branches": 4, "range_cm-1": [289, 319], "kinetic_energy_percent": {"Cl": 79, "Sn": 21}}], "zero_point_energy_meV_per_atom": 27.8, "vibrational_free_energy_meV_per_atom": {"50 K": 26, "100 K": 20, "200 K": -5, "298 K": -41, "600 K": -194, "1000 K": -457}, "vibrational_entropy_J_per_K_mol_atoms": {"50 K": 7.5, "100 K": 16.8, "200 K": 30.5, "298 K": 39.6, "600 K": 56.6, "1000 K": 69.2}, "isochoric_heat_capacity_J_per_K_mol_atoms": {"50 K": 9.8, "100 K": 16.9, "200 K": 22.1, "298 K": 23.6, "600 K": 24.6, "1000 K": 24.8}, "isochoric_specific_heat_at_298_K_J_per_g_K": 0.388, "mean_on_site_force_constant_N_per_m": {"Ag": 38, "Sn": 237, "Cl": 79}, "rms_displacement_along_one_axis_at_298_K_Å": {"Ag": 0.217, "Sn": 0.125, "Cl": 0.154}, "rms_displacement_along_one_axis_at_0_K_Å": {"Ag": 0.06, "Sn": 0.041, "Cl": 0.061}, "rms_displacement_by_axis_at_298_K_Å": {"Ag": {"c": 0.307, "perpendicular to c": 0.152}, "Sn": {"c": 0.137, "perpendicular to c": 0.118}, "Cl": {"c": 0.161, "perpendicular to c": 0.15}}}, "structure": {"cell": {"a": 6.639, "c": 16.942}, "sites": [["Ag", "6c", 0, 0, 0.3036], ["Sn", "3a", 0, 0, 0], ["Cl", "18f", 0.0326, 0.3176, 0.0835]], "relaxed_in": "r²SCAN+rVV10", "starting_structure": "a calculated one, made by putting other elements into a structure from the Materials Project or the Crystallography Open Database and relaxing it with the learned potential PET-OMat"}, "ground_state": {"method": "r²SCAN+rVV10", "program": "dft", "energy_above_hull_meV_per_atom": 0, "magnetic_order": "none"}, "notes_on_the_results": {"notes": ["The zone's boundary is listed only where a wave doubles the cell. The softest mode there has 93% of its kinetic energy on Ag, and moves the atoms mostly along c. Ag moves furthest.", "The remaining notes are on the crystal's structure and ground state.", "The crystal's relaxation moved far from the starting structure."]}, "run_times": {"this_property": ["r²SCAN+rVV10 single point (9 atoms, 128 k-points): 14 s on 4 vCPUs (Intel Xeon).", "r²SCAN+rVV10 single point, 45 runs: from 6 s (9 atoms, 128 k-points) to 32 s (18 atoms, 64 k-points) on 16 vCPUs, summing to 13 min.", "r²SCAN DFPT permittivity and Born charges with their ground state (9 atoms, 4×4×4 k-mesh, further k-points of its own for the field's response): 19 s on 4 vCPUs (Intel Xeon Platinum 8488C).", "phonopy, phonon spectrum and thermal properties from given force constants (9 atoms): 3 s on 4 vCPUs (Intel Xeon).", "phonopy, phonon density of states from given force constants (9 atoms): 2 s on 4 vCPUs (Intel Xeon).", "phonopy, phonon dispersion from given force constants (9 atoms): 1 s on 4 vCPUs (Intel Xeon).", "Together these used 3.6 vCPU-hours."]}}